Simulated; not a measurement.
{"material": "amorphous SiO₂/largely crystalline HfO₂ with an oxide layer of 75% Lu and 25% V", "family": "dipole layers between amorphous silica and largely crystalline hafnia", "design": {"dopant": "Lu", "codopant": "V", "share": 25}, "added_cations_1e14_per_cm2": {"Lu": 5.44, "V": 1.81}, "method": "Learned potentials made this structure. NEP89 quenched the two films, and PET-MAD relaxed them, and then, with every mass set to 25 u, melted the middle of the stack at 5000 K, held it at 3200 K for 4.5 ps, cooled it to 1400 K in 9 ps and then to 100 K, and relaxed it. r²SCAN at 500 eV (PAW, Γ point, dipole correction) then relaxed it for up to 12 steps, towards 0.12 eV/Å. Atoms tagged 0 stayed where the potentials put them, and those tagged 2 moved as one body. The undoped stacks' and crystalline oxides' values were calculated beforehand in the DFT code, with the same PAW files. A threshold shift is the vacuum step of a blank, which is the same stack with a layer of HfO₂, less this stack's.", "check_against_measurements": "This method missed its check: for six elements, differences between mean shifts were 0.32 V off, where 0.25 was allowed and predicting no change gives 0.44. That supports a large change's direction, and not its size. The other quantities are unchecked. No measured shift was compared for Lu. No measured shift was compared for V.", "limits": "There is no silicon channel, gate metal or fixed charge, and the layer was put at the interface by hand. The potentials have no explicit long-range electrostatics. PET-MAD's energies favour large dipoles more than r²SCAN's do, so it probably exaggerates differences between layers. The slab's free faces can set its gap. The melt's height is fixed by an assumed volume for each oxide, which the added thickness mostly repeats.", "note": "This is one small glass. Its step scatters from glass to glass by 0.6 to 1.2 V, depending on the layer, so only the mean of many is a prediction. A state's shares are as the DFT code divides it among the atoms, and another division would give other shares.", "zero_of_the_shifts": "The blank only adds HfO₂ to HfO₂, which should shift nothing, yet its vacuum step lies 0.26 ± 0.05 V from that of the stack with no layer, for an unknown cause. So the zero of these shifts is unsure by about that much, and those from the blank were mostly more negative than the measured ones. This layer's mean shift is negative from the blank and positive from the stack with no layer, so the calculation doesn't show which way it moves a threshold.", "threshold_shift_of_all_cells_V": {"mean": -0.107, "standard_error": 0.081, "cells": 127, "mean_from_the_stack_with_no_layer": 0.166}, "r2SCAN": {"vacuum_step_hafnia_less_silica_eV": -1.455, "slab_gap_eV": 2.252, "highest_filled_state_shares": {"O": 0.87, "Si": 0.02, "Hf": 0.03, "Lu": 0.09, "V": 0.0}, "lowest_empty_state_shares": {"O": 0.25, "Si": 0.0, "Hf": 0.03, "Lu": 0.01, "V": 0.7}, "threshold_shift_V": 0.059, "largest_force_left_eV_per_angstrom": 0.966, "dopants": {"Lu": {"effective_coordination_number": 5.63, "oxygen_bond_angstrom": 2.224, "share_of_its_oxygens_on_Si": 0.25, "share_of_its_oxygens_on_Hf": 0.62}, "V": {"effective_coordination_number": 3.98, "oxygen_bond_angstrom": 1.737, "share_of_its_oxygens_on_Si": 0.0, "share_of_its_oxygens_on_Hf": 0.5}}, "Si_O_Si_bridges": 45, "oxygens_on_one_Si": 6, "O_O_bonds": 0}, "structure_from_the_learned_potentials": {"cell_angstrom": [10.5, 10.5, 29.0], "elements": "O O Si O Si O O O O O Si Si O O O O O O O Si O O Si O O O O O Si O O O O Si O Si O Si O O Si O O O Si O O O Si O Si Si Si Si Si O O O O O O O O O Si Si Si Si O Si O Si O O O Hf O O O O O O O Hf Hf O O O O O Hf Hf O O O O O O Hf Hf O O Hf O Hf O O Hf Hf O Hf Hf O O Hf O Hf O O Hf O O O O O O Hf O Hf O O Hf O O O Hf O Hf Hf O O Hf Hf O O O Lu O Lu O O O O V Lu O O Lu Lu O O O V O Lu O", "tags": "1110110010000111110001001100101010111010100110110100000000110000011111112122121211122221112122111121111112211221122212222121222211221112112221121111111111111111111111", "positions_angstrom": [[1.316, 3.395, 11.516], [10.227, 4.754, 9.374], [2.146, 0.518, 9.359], [2.556, 7.418, 8.559], [0.263, 2.179, 11.077], [7.284, 1.33, 13.33], [2.048, 0.667, 7.732], [3.734, 3.728, 5.799], [1.664, 9.507, 9.722], [0.396, 8.59, 7.515], [4.088, 7.032, 8.209], [5.14, 9.681, 6.68], [4.251, 5.845, 7.122], [2.763, 0.728, 12.847], [5.072, 10.2, 12.02], [7.329, 3.637, 12.252], [0.031, 7.406, 9.7], [0.834, 5.875, 11.517], [7.866, 5.01, 7.41], [4.957, 4.532, 6.483], [5.914, 10.472, 7.882], [8.265, 0.012, 9.137], [1.022, 4.642, 8.372], [4.654, 8.32, 7.419], [6.927, 1.56, 10.641], [6.286, 8.902, 10.019], [7.579, 8.41, 7.71], [7.849, 2.363, 8.149], [7.86, 0.938, 14.792], [9.134, 9.117, 5.638], [10.44, 1.317, 12.361], [1.551, 3.405, 7.461], [7.085, 4.308, 9.75], [1.189, 8.236, 8.863], [7.062, 8.488, 12.529], [10.12, 6.018, 10.433], [4.539, 7.75, 11.848], [7.139, 3.821, 8.229], [3.428, 5.323, 11.664], [9.204, 5.132, 5.267], [1.984, 4.809, 11.078], [6.347, 9.361, 5.604], [3.873, 10.435, 6.007], [2.229, 4.847, 9.454], [5.837, 8.855, 11.602], [7.524, 7.031, 5.523], [6.08, 5.746, 11.672], [1.018, 1.521, 9.83], [2.306, 0.413, 6.149], [3.488, 0.854, 10.233], [7.704, 5.474, 5.861], [7.001, 9.549, 8.705], [0.225, 5.644, 5.654], [2.143, 3.384, 5.919], [7.676, 8.526, 6.085], [5.615, 3.677, 7.7], [6.231, 4.824, 5.455], [2.024, 1.841, 5.415], [4.769, 6.487, 9.557], [9.315, 2.407, 10.341], [0.423, 7.21, 5.198], [0.58, 5.734, 7.248], [1.295, 9.807, 5.483], [1.266, 4.502, 5.09], [0.193, 8.676, 5.923], [4.66, 6.277, 11.152], [7.357, 4.883, 11.211], [8.153, 1.579, 9.572], [8.686, 5.838, 11.177], [6.614, 2.164, 12.11], [4.971, 2.2, 12.17], [3.988, 0.892, 11.827], [9.126, 6.984, 22.076], [7.228, 5.739, 20.208], [7.377, 9.736, 23.849], [5.63, 8.448, 23.47], [2.845, 8.728, 18.061], [2.131, 4.464, 21.886], [9.195, 0.294, 17.998], [3.881, 2.054, 23.908], [5.362, 8.083, 18.752], [9.346, 6.408, 14.368], [2.055, 0.644, 18.379], [9.133, 3.205, 23.474], [0.378, 0.62, 22.375], [5.635, 4.456, 21.889], [0.382, 2.054, 23.903], [7.241, 4.906, 15.722], [0.37, 0.446, 20.339], [3.494, 6.472, 16.326], [9.128, 8.448, 23.468], [5.866, 9.706, 19.798], [3.874, 9.738, 23.844], [7.378, 7.296, 23.896], [3.007, 9.049, 15.247], [3.78, 0.678, 16.56], [3.889, 5.784, 20.155], [3.901, 0.159, 20.182], [7.378, 5.865, 22.369], [9.269, 9.746, 19.785], [7.479, 0.455, 20.236], [5.577, 5.629, 18.075], [3.652, 7.32, 14.561], [0.392, 5.472, 20.312], [3.851, 6.811, 18.324], [3.876, 7.298, 23.895], [3.879, 4.493, 23.841], [5.676, 4.324, 19.743], [1.883, 9.716, 19.767], [0.374, 9.739, 23.84], [3.877, 5.867, 22.369], [5.886, 3.607, 16.041], [9.0, 3.226, 17.693], [7.383, 2.052, 23.91], [3.879, 0.62, 22.381], [0.38, 4.495, 23.837], [2.45, 4.569, 16.376], [5.632, 9.706, 21.891], [2.129, 6.986, 22.071], [5.633, 3.202, 23.476], [2.132, 1.734, 22.087], [0.313, 8.601, 19.303], [5.628, 6.98, 22.079], [7.676, 8.498, 19.58], [2.126, 9.71, 21.886], [9.131, 4.459, 21.886], [2.132, 3.206, 23.472], [5.632, 1.731, 22.094], [2.013, 4.285, 19.764], [0.297, 7.453, 16.249], [9.129, 1.735, 22.09], [7.38, 0.617, 22.382], [8.932, 5.774, 18.272], [3.884, 3.119, 19.957], [1.815, 6.407, 14.201], [2.128, 8.45, 23.465], [6.987, 1.883, 15.857], [3.922, 1.64, 18.563], [0.378, 5.869, 22.364], [7.383, 4.492, 23.844], [9.123, 9.71, 21.889], [9.201, 4.34, 19.657], [7.249, 6.949, 18.376], [0.379, 7.299, 23.891], [2.193, 5.539, 18.191], [0.413, 3.118, 19.394], [9.484, 9.466, 16.294], [7.671, 9.839, 15.111], [7.467, 1.741, 18.279], [8.002, 7.775, 16.704], [0.062, 8.899, 14.096], [5.504, 7.089, 14.565], [7.399, 3.23, 19.823], [0.319, 7.26, 14.597], [0.943, 0.394, 13.823], [2.542, 3.042, 17.688], [4.06, 3.927, 15.388], [7.416, 7.743, 14.43], [9.232, 5.046, 16.315], [1.101, 0.139, 16.131], [0.612, 3.932, 16.019], [5.539, 3.037, 17.936], [2.648, 9.996, 16.688], [5.658, 0.514, 18.358], [0.377, 2.113, 17.45], [9.465, 1.055, 15.135]]}, "structure_after_r2SCAN": {"cell_angstrom": [10.5, 10.5, 29.0], "elements": "O O Si O Si O O O O O Si Si O O O O O O O Si O O Si O O O O O Si O O O O Si O Si O Si O O Si O O O Si O O O Si O Si Si Si Si Si O O O O O O O O O Si Si Si Si O Si O Si O O O Hf O O O O O O O Hf Hf O O O O O Hf Hf O O O O O O Hf Hf O O Hf O Hf O O Hf Hf O Hf Hf O O Hf O Hf O O Hf O O O O O O Hf O Hf O O Hf O O O Hf O Hf Hf O O Hf Hf O O O Lu O Lu O O O O V Lu O O Lu Lu O O O V O Lu O", "tags": "1110110010000111110001001100101010111010100110110100000000110000011111112122121211122221112122111121111112211221122212222121222211221112112221121111111111111111111111", "positions_angstrom": [[1.268, 3.474, 11.587], [10.232, 4.778, 9.377], [2.313, 0.478, 9.338], [2.556, 7.418, 8.559], [0.408, 2.174, 10.999], [7.44, 1.39, 13.27], [2.048, 0.667, 7.732], [3.734, 3.728, 5.799], [1.669, 9.528, 9.708], [0.396, 8.59, 7.515], [4.088, 7.032, 8.209], [5.14, 9.681, 6.68], [4.251, 5.845, 7.122], [2.881, 0.887, 12.621], [5.164, 10.152, 12.128], [7.467, 3.675, 12.218], [0.018, 7.445, 9.691], [0.864, 5.938, 11.482], [7.866, 5.01, 7.41], [4.957, 4.532, 6.483], [5.914, 10.472, 7.882], [8.312, -0.032, 9.067], [1.022, 4.642, 8.372], [4.654, 8.32, 7.419], [7.149, 1.549, 10.631], [6.276, 8.912, 10.008], [7.579, 8.41, 7.71], [7.849, 2.363, 8.149], [8.171, 1.301, 14.711], [9.134, 9.117, 5.638], [10.479, 1.236, 12.19], [1.551, 3.405, 7.461], [7.089, 4.322, 9.745], [1.189, 8.236, 8.863], [7.317, 8.544, 12.404], [10.137, 6.054, 10.418], [4.707, 7.731, 11.987], [7.139, 3.821, 8.229], [3.456, 5.323, 11.632], [9.204, 5.132, 5.267], [1.991, 4.841, 11.081], [6.347, 9.361, 5.604], [3.873, 10.435, 6.007], [2.228, 4.837, 9.454], [6.003, 8.875, 11.612], [7.524, 7.031, 5.523], [6.099, 5.716, 11.687], [1.463, 1.668, 9.921], [2.306, 0.413, 6.149], [3.768, 0.63, 10.091], [7.704, 5.474, 5.861], [7.001, 9.549, 8.705], [0.225, 5.644, 5.654], [2.143, 3.384, 5.919], [7.676, 8.526, 6.085], [5.615, 3.677, 7.7], [6.231, 4.824, 5.455], [2.024, 1.841, 5.415], [4.767, 6.567, 9.595], [9.572, 2.304, 10.065], [0.423, 7.21, 5.198], [0.58, 5.734, 7.248], [1.295, 9.807, 5.483], [1.266, 4.502, 5.09], [0.193, 8.676, 5.923], [4.69, 6.272, 11.176], [7.402, 4.919, 11.185], [8.286, 1.533, 9.489], [8.693, 5.903, 11.136], [6.778, 2.196, 12.052], [5.141, 2.193, 12.0], [4.171, 0.883, 11.691], [9.595, 7.526, 21.799], [7.605, 6.326, 19.945], [7.846, 10.278, 23.572], [6.098, 8.989, 23.192], [3.329, 9.235, 17.77], [2.6, 5.006, 21.609], [9.631, 0.918, 17.779], [4.349, 2.596, 23.631], [5.826, 8.543, 18.505], [9.827, 6.662, 13.991], [2.535, 1.156, 18.145], [9.602, 3.747, 23.197], [0.847, 1.162, 22.098], [6.103, 4.997, 21.612], [0.851, 2.596, 23.626], [7.722, 5.552, 15.402], [0.851, 0.941, 20.079], [3.778, 6.96, 15.965], [9.596, 8.99, 23.191], [6.312, 10.206, 19.501], [4.343, 10.28, 23.566], [7.847, 7.838, 23.619], [3.253, 9.583, 14.989], [4.217, 1.187, 16.291], [4.376, 6.312, 19.851], [4.368, 0.67, 19.907], [7.847, 6.406, 22.092], [9.705, 10.338, 19.519], [7.917, 0.996, 19.968], [6.047, 6.103, 17.692], [4.083, 7.947, 14.247], [0.883, 5.993, 20.035], [4.328, 7.293, 17.931], [4.344, 7.84, 23.618], [4.347, 5.035, 23.564], [6.115, 4.858, 19.478], [2.333, 10.215, 19.464], [0.843, 10.281, 23.563], [4.346, 6.409, 22.092], [6.379, 4.249, 15.853], [9.468, 3.744, 17.446], [7.851, 2.594, 23.633], [4.348, 1.162, 22.104], [0.849, 5.036, 23.56], [2.884, 5.021, 16.106], [6.101, 10.248, 21.614], [2.598, 7.528, 21.794], [6.102, 3.744, 23.199], [2.6, 2.276, 21.81], [0.699, 9.262, 18.744], [6.097, 7.522, 21.802], [8.154, 9.064, 19.23], [2.595, 10.252, 21.608], [9.6, 5.001, 21.609], [2.6, 3.748, 23.195], [6.1, 2.273, 21.817], [2.507, 4.784, 19.5], [0.867, 7.154, 16.009], [9.598, 2.276, 21.813], [7.849, 1.159, 22.105], [9.367, 6.228, 18.075], [4.352, 3.62, 19.725], [2.27, 7.035, 13.662], [2.596, 8.992, 23.188], [7.406, 2.451, 15.657], [4.399, 2.156, 18.299], [0.846, 6.411, 22.087], [7.852, 5.034, 23.567], [9.591, 10.251, 21.612], [9.715, 4.808, 19.404], [7.715, 7.428, 18.148], [0.848, 7.84, 23.614], [2.711, 5.993, 17.923], [0.901, 3.612, 19.15], [9.903, 9.892, 16.228], [8.02, 10.24, 15.18], [7.906, 2.298, 18.031], [8.657, 8.13, 16.496], [0.27, 9.236, 14.278], [5.891, 7.93, 14.772], [7.863, 3.794, 19.589], [0.742, 7.521, 14.359], [1.133, 0.686, 13.741], [3.021, 3.524, 17.441], [4.571, 4.445, 15.171], [7.874, 8.082, 14.381], [9.766, 5.555, 16.08], [1.469, 0.664, 16.003], [1.089, 4.291, 15.728], [6.001, 3.554, 17.729], [3.068, 10.523, 16.448], [6.12, 0.999, 18.064], [0.818, 2.579, 17.185], [9.79, 1.464, 14.935]]}, "run_times": ["melt and quench of 2 cells with the learned potential PET-MAD, 64 runs (166 atoms): 2,154 to 5,784 s each on 4 vCPUs (AMD EPYC, Intel Xeon).", "r²SCAN relaxation, 128 runs (166 atoms): 105 to 1,331 s each on 16 vCPUs (AMD EPYC, Intel Xeon).", "HSE06 single point, 4 runs (166 atoms): 448 to 877 s each on 16 vCPUs (AMD EPYC, Intel Xeon)."]}